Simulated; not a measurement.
{"formula": "LiTiCl4", "space_group": "P2/m", "property": "band gap", "method": {"name": "HSE06, without phonons or spin–orbit coupling", "program": "dft", "known_error": "In our tests on 44 magnetic insulators of 3d metals, HSE06 missed the measured gap, mostly an edge of absorption, by 0.7 eV on average, and was usually too wide."}, "notes": ["Whether the gap is direct is judged in the zone of the magnetic cell, which is twice as large as the crystal's primitive cell and folds its bands.", "Excitations within a partly filled d shell can absorb light far below this gap.", "The remaining notes are on the crystal's structure and ground state.", "r²SCAN+U+rVV10 can choose the wrong magnetic order, or give one to a crystal that really has none.", "A U can give moments to a compound with one d electron that really has none, as it does the metal SrVO₃, and VO₂, whose ions really pair."], "structure": {"cell": {"a": 6.187, "b": 3.607, "c": 5.79, "beta": 90.07}, "sites": [["Li", "1a", 0, 0, 0], ["Ti", "1e", 0.5, 0.5, 0], ["Cl", "2m", 0.3403, 0, 0.2402], ["Cl", "2n", 0.1846, 0.5, 0.7686]], "relaxed_in": "r²SCAN+U+rVV10 (U = 1.4 eV on Ti)", "starting_structure": "a calculated one from the Alexandria database"}, "values": {"band_gap_eV": 2.93, "gap_type": "indirect, but nearly direct", "least_direct_gap_eV": 2.94, "sizes_of_the_largest_moments_within_atomic_spheres_μB": {"Ti": 0.8}}, "ground_state": {"method": "r²SCAN+U+rVV10", "program": "dft", "energy_above_hull_meV_per_atom": 0, "band_gap_eV": 1.98, "magnetic_order": "antiferromagnetic"}, "run_times": {"this_property": ["HSE06 single point with band energies (12 atoms, 36 k-points, bands at 7 k-points, spin-polarised): 35 s on 16 vCPUs (Intel Xeon)."]}}